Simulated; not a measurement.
{"what": "The passage of one Sn atom through monolayer 1H-WS₂ with O in place of one S of the upper face.", "series": ["Metals through monolayer 1H-WS₂ with O in place of one S of the upper face (the metal changes)", "Sn through openings in monolayer 1H-WS₂ (the opening changes)", "Sn through sheets with O in place of one chalcogen of the upper face (the sheet changes)"], "method": "Plane-wave PAW DFT in our DFT code, with a smooth cutoff about 540 eV, Gaussian smearing of 0.01 eV, a dipole correction and a search for lower electronic states at each minimum and top. Structures, and every value that names no other method, are from r²SCAN+rVV10 on Γ alone, at its own lattice constant. The values of HSE06+rVV10, rev-vdW-DF2, RPBE are single points at those structures, and not their own minima or saddles. HSE06's rVV10 has our DFT code's own fitted damping. RPBE has no dispersion. Each value under energies includes the change that r²SCAN+rVV10 gave on a Γ-centred 3×3 k-mesh. The periodic cell is neutral, with one guest, and the sheet free-standing, with no substrate, metal film or field. Energies are static, with no zero-point or thermal terms, and with collinear spin and no spin–orbit coupling.", "search": "The learned potential PET-MAD-S 1.6 proposed the structures: it dropped the atom on up to ten spots of each face (or of one, where they're alike) and put it at 16 random places in the sheet, all within 2.4 Å of the defect's middle, and relaxed 9 ways through, of which 3 had their minima relaxed in DFT. The minima and tops given here were then relaxed in r²SCAN+rVV10, with every atom free and the cell fixed, the tops by a climbing elastic band. The atom was also dropped into the widest channel in r²SCAN+rVV10 itself. The path is the lowest over all those hops, which may be joined through copies by symmetry. Hops that looked far lower than the highest weren't climbed. No path was tried on which the atom stays behind in place of one of the sheet's, so a lower route may exist.", "lab_check": "The barriers are unchecked, as we found no measured one for a metal's passage through a known opening. Against related measurements, mostly on supported sheets or bulk crystals, r²SCAN+rVV10 missed two of our marks. Taking a top under the free atom's energy plus 0.3 eV as passable, it gave 4 of 5 reported outcomes (3 of them inferred with DFT's help), but not the only one that was blocked, Au at bilayer silica. For K on graphene it gave a binding 46% (0.46 eV) stronger, and a height just over 7% lower, than those on graphite, against marks of 25% and 7%. It met our marks on 6 bond lengths in graphene's holes (1.2% off on average; 4 are EXAFS fits of N-doped carbon powders) and on adatoms' sites and magnetism (5 of 6 right, but not Co's site).", "known_errors": "The search can miss a lower path or minimum. A second one, with other random starts and twice the effort, moved 5 of 58 random cases' barriers by over 0.1 eV: one down by 0.4 eV (53%), and four up by 8 to 14%. Another learned potential led DFT to a barrier over 0.1 eV lower in 2 of 27 (by 4 to 5%), and to such a deeper minimum in 1 of 28 (by 7% of its binding). Cells about twice as large moved 10 barriers by 0.05 eV on average (1.5% of their mean, but 45% of the smallest), and their binding energies by up to 7%, though the cases that depend most on the k-mesh weren't among them. In 4 cases VASP, on the same structures, differed by up to 0.02 eV in the barrier (at most 8%) and up to 0.13 eV in the binding energy (29% of that one).", "definitions": "A minimum counts if the guest has pulled none of the sheet's atoms from its place and lies within 3.2 Å of the defect's axis, or else only where no other was found. A landing is the lowest such one that an atom dropped from that side relaxed into, which can lie within the sheet, or at which the proposed paths stopped at over 2.1 Å from the middle on that side, if the way from there has the same top. A barrier is the path's top over that landing, so it leaves out the energy to get away again afterwards. The binding energy is the free atom's and the empty sheet's, less that of the deepest minimum that counts, which needn't lie on the path. A height is over the sheet's middle plane, as that lies about the atom. The solid metal is β-Sn.", "empty_sheet": {"cell": "W27S53O1", "unstrained_lattice_constant_A": 3.17, "faces_are_alike": false, "widest_straight_channel_radius_to_the_nuclei_A": 1.78, "cell_moment_muB": {"r²SCAN+rVV10": 0.0, "HSE06+rVV10": 0.0, "rev-vdW-DF2": 0.0, "RPBE": 0.0}, "highest_filled_and_lowest_empty_level_from_the_upper_vacuum_eV": {"r²SCAN+rVV10": [-5.95, -4.04], "HSE06+rVV10": [-6.23, -3.89]}, "about": "This is the lowest form that was found from starts near the plain cut. One whose atoms have hopped to other sites could be lower.", "largest_move_as_the_opening_relaxed_A": 0.17}, "free_atom_moment_muB": {"r²SCAN+rVV10": 2.0, "HSE06+rVV10": 2.0, "rev-vdW-DF2": 2.0, "RPBE": 2.0}, "outcome": "In r²SCAN+rVV10 the cell's moment is 2 μB at the upper landing and 0 at the top, so the barrier assumes that the spin changes freely on the way.", "energies": {"barrier_from_above_eV": {"r²SCAN+rVV10": 6.9, "HSE06+rVV10": 6.54, "rev-vdW-DF2": 6.79, "RPBE": 6.93}, "barrier_from_below_eV": {"r²SCAN+rVV10": 6.82, "HSE06+rVV10": 6.46, "rev-vdW-DF2": 6.69, "RPBE": 7.07}, "binding_energy_eV": {"r²SCAN+rVV10": 1.06, "HSE06+rVV10": 1.03, "rev-vdW-DF2": 1.1, "RPBE": 0.33}, "top_over_the_free_atom_eV": {"r²SCAN+rVV10": 5.83, "HSE06+rVV10": 5.51, "rev-vdW-DF2": 5.69, "RPBE": 6.6}, "deepest_minimum_over_the_solid_metal_eV": {"r²SCAN+rVV10": 2.33}, "top_over_the_solid_metal_eV": {"r²SCAN+rVV10": 9.22}, "deepest_minimum_over_an_adatom_on_the_perfect_sheet_eV": {"r²SCAN+rVV10": -0.05, "HSE06+rVV10": -0.04, "rev-vdW-DF2": -0.07, "RPBE": 0.14}, "top_over_an_adatom_on_the_perfect_sheet_eV": {"r²SCAN+rVV10": 6.85, "HSE06+rVV10": 6.5, "rev-vdW-DF2": 6.72, "RPBE": 7.07}}, "agreement": {"barrier_from_above": "The 4 functionals span 0.39 eV (6% of r²SCAN+rVV10's value), and agree on the sign.", "binding_energy": "The 4 functionals span 0.77 eV (73% of r²SCAN+rVV10's value), and agree on the sign.", "top_over_the_free_atom": "The 4 functionals span 1.09 eV (19% of r²SCAN+rVV10's value), and agree on the sign."}, "rates": {"about": "log₁₀ of the passages a second of an atom at the upper landing, by Arrhenius's law with an assumed, and not calculated, attempt frequency of 10¹³ per second. It leaves out getting away on the far side, and the atom's leaving by easier ways.", "at_100_C": {"r²SCAN+rVV10": -80.2, "HSE06+rVV10": -75.3, "rev-vdW-DF2": -78.7, "RPBE": -80.6, "spread_in_decades": 5.3}, "at_400_C": {"r²SCAN+rVV10": -38.7, "HSE06+rVV10": -36.0, "rev-vdW-DF2": -37.8, "RPBE": -38.9, "spread_in_decades": 2.9}}, "landing_from_above": {"height_A": 3.4, "nearest_neighbours_A": {"O": [2.29]}, "guest_hirshfeld_moment_muB": 1.25, "guest_bader_charge_e": 0.42, "largest_move_of_a_sheet_atom_A": 0.05, "cell_moment_muB": {"r²SCAN+rVV10": 2.0, "HSE06+rVV10": 2.0, "rev-vdW-DF2": 2.0, "RPBE": 2.0}, "highest_filled_and_lowest_empty_level_from_the_upper_vacuum_eV": {"r²SCAN+rVV10": [-4.31, -3.97], "HSE06+rVV10": [-4.4, -3.85]}}, "landing_from_below": {"height_A": -4.2, "nearest_neighbours_A": {"S": [2.55]}, "guest_hirshfeld_moment_muB": 1.41, "guest_bader_charge_e": 0.28, "largest_move_of_a_sheet_atom_A": 0.02, "cell_moment_muB": {"r²SCAN+rVV10": 2.0, "HSE06+rVV10": 2.0, "rev-vdW-DF2": 2.0, "RPBE": 2.0}, "highest_filled_and_lowest_empty_level_from_the_upper_vacuum_eV": {"r²SCAN+rVV10": [-4.8, -4.05], "HSE06+rVV10": [-4.94, -3.91]}}, "top_of_the_path": {"height_A": -1.62, "nearest_neighbours_A": {"S": [2.26, 2.58], "W": [2.52, 2.97]}, "guest_hirshfeld_moment_muB": 0.0, "guest_bader_charge_e": 0.87, "sheet_bonds_opened": ["O–W from 2.06 to 3.42 Å", "S–W from 2.41 to 4.53 Å"], "sheet_bonds_made": ["S–W from 4.02 to 2.54 Å"], "largest_move_of_a_sheet_atom_A": 1.35, "cell_moment_muB": {"r²SCAN+rVV10": 0.0, "HSE06+rVV10": 0.0, "rev-vdW-DF2": 0.0, "RPBE": 0.0}, "highest_filled_and_lowest_empty_level_from_the_upper_vacuum_eV": {"r²SCAN+rVV10": [-5.31, -4.9], "HSE06+rVV10": [-5.53, -4.77]}, "energy_of_bending_the_sheet_alone_eV": 8.64}, "path": {"about": "From above to below, in r²SCAN+rVV10, without the finer mesh. Energies count from the landing from above, and the images' include the smearing's entropy.", "steps": [{"minimum_eV": 0.0, "height_A": 3.4, "nearest_neighbours_A": {"O": [2.29]}}, {"hop": "climbed", "top_eV": 6.75, "images_height_A": [3.4, 3.12, 2.64, 2.41, 2.14, 1.16, 0.57, 0.15, -0.1], "images_eV": [0.0, 0.46, 0.44, 2.0, 4.92, 6.75, 6.47, 6.26, 6.22], "images_cell_moment_muB": [2.0, 2.0, 0.0, 0.0, 0.0, 0.0, 0.0, 0.0, 0.0]}, {"minimum_eV": 6.22, "height_A": -0.1, "nearest_neighbours_A": {"O": [2.0], "S": [2.35], "W": [2.43, 2.71, 2.71]}}, {"hop": "climbed", "top_eV": 6.86, "images_height_A": [-0.1, -0.64, -1.62, -2.43, -2.79, -3.05, -3.56, -4.1, -4.2], "images_eV": [6.22, 6.4, 6.86, 5.47, 2.48, 1.44, 0.9, 0.14, 0.06], "images_cell_moment_muB": [0.0, 0.0, 0.0, 2.0, 0.0, 0.0, 2.0, 2.0, 2.0]}, {"minimum_eV": 0.06, "height_A": -4.2, "nearest_neighbours_A": {"S": [2.55]}}], "crosses_this_far_from_the_axis_A": 1.0, "higher_paths_tops_eV": [7.09, 7.49]}, "structures": {"about": "Cartesian positions in Å, from r²SCAN+rVV10, of the guest and of 24 of the sheet's atoms about its way.", "cell": [[14.265, 8.236, 0.0], [-14.265, 8.236, 0.0], [0.0, 0.0, 17.0]], "empty": ["W 3.15 -1.82 -0.02", "W 1.52 0.88 -0.08", "S 3.10 0.01 1.53", "S 3.17 0.01 -1.59", "W 4.74 0.92 0.00", "W -1.52 0.88 -0.08", "O 0.00 0.00 1.01", "S 0.00 0.00 -1.73", "S -1.55 2.68 1.53", "S -1.60 2.74 -1.59", "W 0.00 3.64 -0.02", "S 1.55 2.68 1.53", "S 1.60 2.74 -1.59", "W 3.16 3.64 0.00", "S 4.74 2.74 1.57", "W -3.15 -1.82 -0.02", "S -1.54 -2.68 1.53", "S -1.57 -2.75 -1.59", "W 1.58 -4.56 0.00", "W 0.00 -1.76 -0.08", "S 1.54 -2.68 1.53", "S 1.57 -2.75 -1.59", "S -3.10 0.01 1.53", "S -3.17 0.01 -1.59"], "landing_from_above": ["Sn 0.00 0.00 3.34", "W 3.14 -1.82 -0.02", "W 1.55 0.89 -0.08", "S 3.09 0.01 1.55", "S 3.17 0.01 -1.60", "W 4.74 0.91 0.00", "W -1.55 0.89 -0.08", "O 0.00 0.00 1.06", "S 0.00 0.00 -1.70", "S -1.55 2.68 1.55", "S -1.59 2.74 -1.60", "W 0.00 3.63 -0.02", "S 1.55 2.68 1.55", "S 1.59 2.74 -1.60", "W 3.16 3.65 0.00", "S 4.74 2.74 1.57", "W -3.14 -1.82 -0.02", "S -1.54 -2.68 1.55", "S -1.58 -2.75 -1.60", "W 1.58 -4.56 0.00", "W 0.00 -1.79 -0.08", "S 1.54 -2.68 1.55", "S 1.58 -2.75 -1.60", "S -3.09 0.01 1.55", "S -3.17 0.01 -1.60"], "landing_from_below": ["Sn 0.01 0.00 -4.27", "W 3.15 -1.82 -0.02", "W 1.54 0.89 -0.06", "S 3.10 0.00 1.54", "S 3.17 0.02 -1.59", "W 4.74 0.92 0.00", "W -1.54 0.89 -0.06", "O 0.00 0.00 0.99", "S 0.00 0.00 -1.72", "S -1.56 2.69 1.54", "S -1.60 2.74 -1.59", "W 0.00 3.63 -0.02", "S 1.56 2.69 1.54", "S 1.60 2.74 -1.59", "W 3.16 3.65 0.00", "S 4.74 2.74 1.57", "W -3.15 -1.82 -0.02", "S -1.55 -2.69 1.54", "S -1.57 -2.75 -1.59", "W 1.58 -4.56 0.00", "W 0.00 -1.78 -0.06", "S 1.55 -2.69 1.54", "S 1.57 -2.75 -1.59", "S -3.10 0.00 1.54", "S -3.17 0.02 -1.59"], "top_of_the_path": ["Sn 1.24 0.21 -1.94", "W 3.24 -1.90 -0.16", "W 2.67 1.53 -0.34", "S 3.22 -0.04 1.38", "S 3.78 -0.25 -1.85", "W 5.07 0.72 0.02", "W -1.70 0.82 -0.29", "O -0.21 -0.10 0.52", "S -0.90 -0.36 -2.41", "S -1.51 2.55 1.41", "S -1.64 2.78 -1.67", "W -0.04 3.72 -0.09", "S 1.57 2.74 1.39", "S 1.62 3.23 -1.73", "W 3.13 4.01 0.04", "S 4.67 2.70 1.53", "W -3.26 -1.88 -0.09", "S -1.57 -2.67 1.43", "S -1.78 -2.96 -1.69", "W 1.55 -4.54 -0.04", "W -0.18 -1.85 -0.34", "S 1.46 -2.55 1.33", "S 1.57 -2.82 -1.75", "S -3.12 -0.03 1.45", "S -3.47 -0.05 -1.66"]}, "run_times": ["relaxation with r²SCAN+rVV10 in our DFT code (3 atoms): 5 s on 8 vCPUs (AMD EPYC).", "starting structures, relaxed by the learned potential PET-MAD-S 1.6 (81 atoms): 51 s on 4 vCPUs (AMD EPYC).", "r²SCAN+rVV10 relaxations in our DFT code, with searches for lower electronic states, 18 runs (81 to 82 atoms): 87 to 2,159 s each on 16 vCPUs (AMD EPYC, Intel Xeon).", "a search for resting places and paths, by the learned potential PET-MAD-S 1.6 (82 atoms): 1,321 s on 8 vCPUs (AMD EPYC).", "r²SCAN+rVV10 climbing elastic band in our DFT code, with a search for lower electronic states at its top, 6 runs (82 atoms): 1,472 to 7,247 s each on 16 vCPUs (AMD EPYC, Intel Xeon).", "single points in our DFT code, with searches for lower electronic states, by r²SCAN+rVV10, rev-vdW-DF2, RPBE, 5 runs (1 to 82 atoms): 248 to 2,118 s each on 16 vCPUs (AMD EPYC, Intel Xeon).", "HSE06+rVV10 single point in our DFT code, started from r²SCAN+rVV10's, with searches for lower electronic states, 3 runs (82 atoms): 34 to 58 s each on one H100.", "single points in our DFT code, with searches for lower electronic states, by r²SCAN+rVV10 (81 atoms): 233 s on 16 vCPUs (Intel Xeon).", "HSE06+rVV10 single point in our DFT code, started from r²SCAN+rVV10's, with searches for lower electronic states, 2 runs (1 to 81 atoms): 33 to 38 s each on one H200.", "r²SCAN+rVV10 relaxation of the solid metal in our DFT code (2 atoms): 47 s on 8 vCPUs (AMD EPYC)."]}